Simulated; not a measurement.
{"formula": "ScAu3", "space_group": "Pmmn", "property": "plasma frequency and Fermi velocity", "method": {"name": "r²SCAN", "program": "The DFT code and BoltzTraP2 26.3.1", "known_error": "In our tests on 28 metals, its plasma frequencies missed the measured ones by 13% in the median and were mostly too high, most of all in the magnets Fe and FeSn, at 1.7 and 2.6 times the measured."}, "notes": ["BoltzTraP2 interpolated the bands from 1620 irreducible k-points. The sums over the Fermi surface are at 300 K, without spin–orbit coupling. The plasma frequency is Drude's, unscreened. All electrons are taken to have one mean free path λ, which isn't calculated. Correlations that make electrons heavier are left out."], "caution": "Some of these results are doubtful; see the notes after them.", "values": {"plasma_frequency_eV": 4.74, "rms_fermi_velocity_1e5_m_per_s": 6.46, "resistivity_times_mean_free_path_1e-16_ohm_m2": 15.2, "lowest_plasma_frequency_eV": 3.94, "highest_plasma_frequency_eV": 5.24, "resistivity_times_mean_free_path_along_best_axis_1e-16_ohm_m2": 12.7, "resistivity_times_mean_free_path_along_worst_axis_1e-16_ohm_m2": 21.9}, "structure": {"origin_choice": 2, "cell": {"a": 4.854, "b": 5.893, "c": 5.017}, "sites": [["Sc", "2a", 0.25, 0.25, 0.1545], ["Au", "2b", 0.25, 0.75, 0.1563], ["Au", "4e", 0.25, 0.502, 0.6619]], "relaxed_in": "r²SCAN", "starting_structure": "a calculated one from the Materials Cloud three-dimensional crystals database, as copied in the data set Massive Atomic Diversity"}, "ground_state": {"method": "r²SCAN", "program": "dft", "energy_above_hull_meV_per_atom": 10, "magnetic_order": "none"}, "notes_on_the_results": {"notes": ["The plasma frequency is 5.24 eV along a, 4.95 along b and 3.94 along c, with a root mean square of 4.74.", "The resistivity times λ is 12.7 × 10⁻¹⁶ Ω m² along a, 13.6 along b and 21.9 along c, with a harmonic mean of 15.2.", "These figures aren't quite converged: between the two densest k-meshes that were used, the lowest, the middle and the highest plasma frequency differ by 0.06, 0.30 and 0.00 eV, and their root mean square by 3%.", "The remaining notes are on the crystal's structure and ground state.", "Learned potentials relaxed some other structures of this formula and put them higher, and DFT didn't calculate them, so one may still be lower."]}, "run_times": {"this_property": ["r²SCAN single point with band energies (8 atoms, 300 k-points, bands at 100 k-points): 39 s on 4 vCPUs (AMD EPYC).", "r²SCAN single point with band energies, 7 runs (8 atoms, 300 k-points): from 7 s (bands at 250 k-points) to 20 s (bands at 810 k-points) on 16 vCPUs (AMD EPYC), summing to 87 s.", "BoltzTraP2, band interpolation and Boltzmann transport, 4 runs (8 atoms, 4 bands): from 7 s (100 irreducible k-points) to 18 s (1,620 irreducible k-points) on 4 vCPUs (AMD EPYC), summing to 40 s.", "Together these used 28 vCPU-minutes."]}}